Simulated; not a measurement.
{"formula": "AgZn2PuO6", "space_group": "P1", "property": "relaxed structure and formation energy", "method": {"name": "r²SCAN+U (U = 1 eV on Pu)", "program": "dft", "known_error": "On 18 oxides and halides of Np and Pu in our tests, each left out of the fit of its elements' energies, it missed measured formation enthalpies by 0.04 eV per atom on average, but, partly against estimated enthalpies, it put some halides 0.05 to 0.27 too low."}, "notes": ["A learned potential took the relaxation's first steps, and DFT finished it. No distortion of lower symmetry was looked for, except any that an order of spins or orbitals brings, so the crystal may be unstable against one.", "The values with spin–orbit coupling rest on a further run, with no atom moved and the spins started along c. All the others leave it out.", "The hull is built from a list of measured and predicted phases of these elements, in the same method. Most of those were relaxed by a learned potential and then loosely by DFT, which in a few left the potential's cell as it was.", "The energies of the metals with a U, and of O₂, F₂ and Cl₂, each have a shift that is fitted to measured formation enthalpies.", "The density takes Pu's mass number as 244.", "A label such as Zn1 counts that element's sites, in the structure's order.", "The formation energy is relative to fcc Ag, hcp Zn, Pu's fitted energy and O₂'s fitted energy.", "Our list of phases has no other structure of this formula, so none was compared.", "The moments on plutonium are the spins alone, without the orbital moment, which opposes the spin and is usually as large or larger. The real moments on plutonium, and their order, may be quite different, or they may vanish.", "Plutonium has no stable isotope, so this crystal is radioactive.", "Its gap is called direct or indirect in the zone of the magnetic cell, which is twice as large as the crystal's primitive cell and folds its bands.", "The formation energy isn't corrected for spin–orbit coupling.", "r²SCAN+U can choose the wrong magnetic order, or give one to a crystal that really has none."], "caution": "Some of these results are doubtful; see the notes after them.", "values": {"formation_energy_eV_per_atom": -1.677, "energy_above_hull_meV_per_atom": 137, "band_gap_eV": 0.67, "gap_is_direct": false, "least_direct_gap_eV": 0.82, "density_g_per_cm3": 7.28, "volume_Å3_per_atom": 13.19, "magnetic_order": "antiferromagnetic", "kind_of_order_is_decided_in_this_method": true, "net_moment_μB_per_formula_unit": 0.0, "band_gap_with_spin_orbit_eV": 0.61, "dimensions_of_bonding": 3, "is_polar": true, "nearest_neighbours_Å": {"Pu–O": 1.84, "Zn–O": 1.93, "Ag–O": 2.08}, "neighbours": {"Ag": "6 O (4 at 2.08 to 2.20 and 2 at 2.97 to 2.98 Å) and 1 Zn at 2.89 Å [AgO₄ square, angles 81 to 102°; 2 more O at 3.47 to 3.49 Å]", "Zn1": "5 O at 1.94 to 2.18 Å [ZnO₅ square pyramid]", "Zn2": "4 O at 1.93 to 2.01 Å [ZnO₄, with angles of 93 to 127°]", "Pu": "6 O (2 at 1.84 to 1.87 and 4 at 2.11 to 2.28 Å, the nearest two 180° apart) [PuO₆ octahedron, uneven bonds, angles 82 to 99°]", "O1, O3 and O4": "2 Zn at 1.93 to 2.18 Å, 1 Ag at 2.15 to 2.20 Å and 1 Pu at 2.20 to 2.28 Å", "O2 and O5": "1 Pu at 1.84 to 1.87 Å, 1 Zn at 2.00 to 2.12 Å and 1 Ag at 2.97 to 2.98 Å", "O6": "1 Zn at 1.94 Å, 1 Ag at 2.08 Å and 1 Pu at 2.11 Å"}, "shortest_distances_of_other_pairs_Å": {"Zn–Pu": 3.11, "Zn–Zn": 3.5, "Ag–Pu": 3.78}, "lowest_mixture_of_other_formulas": [{"formula": "ZnO", "space_group": "P6_3mc", "share_of_atoms": 0.4, "formation_energy_eV_per_atom": -1.71, "structure_is_from": "the Materials Project"}, {"formula": "PuO2", "space_group": "Fm-3m", "share_of_atoms": 0.3, "formation_energy_eV_per_atom": -3.613, "structure_is_from": "the Materials Project"}, {"formula": "AgO", "space_group": "P2_1/c", "share_of_atoms": 0.2, "formation_energy_eV_per_atom": -0.23, "structure_is_from": "the Materials Project"}, {"formula": "O2", "share_of_atoms": 0.1}], "energy_above_that_mixture_meV_per_atom": 137}, "structure": {"cell": {"a": 5.221, "b": 5.545, "c": 5.573, "alpha": 72.35, "beta": 64.96, "gamma": 66.07}, "sites": [["Ag", "1a", 0, 0, 0], ["Zn", "1a", 0.2519, 0.1152, 0.3952], ["Zn", "1a", 0.6801, 0.8173, 0.8142], ["Pu", "1a", 0.5068, 0.4945, 0.4826], ["O", "1a", 0.0975, 0.7945, 0.6854], ["O", "1a", 0.3315, 0.4873, 0.2605], ["O", "1a", 0.3787, 0.1206, 0.7034], ["O", "1a", 0.612, 0.857, 0.1859], ["O", "1a", 0.6876, 0.5015, 0.7055], ["O", "1a", 0.9169, 0.2311, 0.2743]], "relaxed_in": "r²SCAN+U (U = 1 eV on Pu)", "before_relaxation": {"source": "a calculated one from the Alexandria database", "space_group": "P1", "cell": {"a": 5.327, "b": 5.603, "c": 5.659, "alpha": 71.75, "beta": 65.78, "gamma": 63.77}, "sites": [["Ag", "1a", 0, 0, 0], ["Zn", "1a", 0.2428, 0.145, 0.382], ["Zn", "1a", 0.6775, 0.8266, 0.799], ["Pu", "1a", 0.4948, 0.5153, 0.4591], ["O", "1a", 0.0994, 0.796, 0.655], ["O", "1a", 0.3127, 0.5147, 0.2331], ["O", "1a", 0.3839, 0.1513, 0.6701], ["O", "1a", 0.587, 0.8624, 0.1743], ["O", "1a", 0.6786, 0.5193, 0.6861], ["O", "1a", 0.8967, 0.2692, 0.2642]]}}, "notes_on_the_results": {"notes": ["Through its 6 O, Ag shares edges with 2 Zn, and corners with 5 Zn and 6 Pu. Through its 5 O, Zn1 shares edges with 1 Ag and 2 Pu, and corners with 3 Ag, 3 Zn (Zn–O–Zn 121 to 123°) and 1 Pu. Through its 4 O, Zn2 shares an edge with 1 Ag, and corners with 2 Ag, 3 Zn (Zn–O–Zn 121 to 123°) and 4 Pu. Through its 6 O, Pu shares edges with 2 Zn, and corners with 6 Ag and 5 Zn.", "Occupations of the f shells' natural orbitals, out of 1 for each spin, with U = 1 eV on Pu: Pu, majority 0.99, 0.97, 0.62, 0.33, 0.30, 0.25, 0.20 and minority 0.46, 0.24, 0.20, 0.14, 0.13, 0.07, 0.01. These 5f orbitals are found without spin–orbit coupling, which would mix them, so the real states are combinations of them.", "The electrons with a U may settle in several states, and this is the lowest that a search found in this cell.", "The crystal has moments on Ag, which has no U, and in our tests on such compounds the gap in r²SCAN+U was typically a third of HSE06's."]}, "run_times": {"relaxation_and_ground_state": ["The learned potential PET-OMat, first guess at the structure, which DFT may not use (10 atoms): 9 s on 4 vCPUs (AMD EPYC).", "r²SCAN+U single point, 11 runs: from 20 s (10 atoms, 150 k-points, light settings) to 50 s (20 atoms, 24 k-points, spin-polarised, light settings) on 4 vCPUs (AMD EPYC), summing to 7.2 min.", "r²SCAN+U single point, 25 runs (spin-polarised): from 20 s (10 atoms, 180 k-points, light settings) to 7.0 min (20 atoms, 196 k-points) on 16 vCPUs, summing to 26 min.", "r²SCAN+U search for the lowest filling of the orbitals, 2 runs (spin-polarised, light settings): 14 s (10 atoms, 3×3×3 k-mesh) and 39 s (20 atoms, 12 k-points) on 4 vCPUs (AMD EPYC).", "r²SCAN+U relaxation, 2 runs (spin-polarised): 8.2 min (20 atoms, 84 k-points, 9 steps) and 8.8 min (10 atoms, 150 k-points, 14 steps) on 16 vCPUs.", "r²SCAN+U single point with band energies, 4 runs (20 atoms, spin-polarised): from 82 s (60 k-points, bands at 13 k-points) to 8.4 min (196 k-points, bands at 276 k-points) on 16 vCPUs (Intel Xeon), summing to 19 min.", "r²SCAN+U+SOC single point with band energies (20 atoms, 60 k-points, bands at 13 k-points): 13 min on 16 vCPUs (Intel Xeon).", "Together these used 20 vCPU-hours."]}}